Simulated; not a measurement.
{"formula": "FeCo3", "space_group": "Fm-3m", "property": "optical response and colour of a metal", "method": {"name": "r²SCAN", "program": "dft", "known_error": "In our tests on 21 metals, its reflectance near 633 nm missed the measured one by 4 percentage points in the median, but by 19 to 28 in copper, TiN and AuAl₂, and in an earlier test by 38 in VN."}, "notes": ["The spectrum is that of independent particles, without local fields or spin–orbit coupling. The free electrons' damping isn't calculated, but taken as 0.1 eV. The transitions between bands are smeared by 0.1 eV, and their lifetimes, which would smooth peaks and dips, are left out.", "A reflectance is a flat surface's at normal incidence, and the colour is that of its mirror reflection in daylight. They and ε are means over polarisations. The film is free-standing and has that mean ε, and the sunlight is AM1.5G. The sphere is far smaller than the wavelength, and a value for a range is a mean over photon energy. The dip is the lowest clear local minimum from 390 to 750 nm, and its place is only rough.", "These are the figures of the magnetic order that is given, and can change much with that order. The plasma energy and colour can be far off if the moments are false.", "The lowest plasmon is taken as the first energy at which ε₁ rises through zero with an ε₂ under 2, or under 5 if that zero is sharp. The strongest peak of energy loss can lie far higher. Over 8 eV ε₁ often grazes zero, so the plasmon can be many eV wide, and another zero could have counted. Its energy hasn't been tested against measurement.", "The remaining notes are on the crystal's structure and ground state.", "r²SCAN puts the magnetic metals Cr, Fe and Co too low in energy beside many of their compounds, so one that has been made can seem unstable, most of all where that element is among its competing phases.", "r²SCAN can give a metal moments that are too large, or that the real one lacks, and can choose the wrong order."], "structure": {"cell": {"a": 5.634}, "sites": [["Fe", "4a", 0, 0, 0], ["Co", "4b", 0.5, 0.5, 0.5], ["Co", "8c", 0.25, 0.25, 0.25]], "relaxed_in": "r²SCAN", "starting_structure": "an ordered model of a disordered alloy, made by putting other elements into a structure from the Materials Project or the Crystallography Open Database and relaxing it with the learned potential PET-OMat"}, "values": {"unscreened_plasma_energy_of_free_electrons_eV": 8.13, "lowest_plasmon_eV": 15.49, "interband_onset_eV": null, "reflectance_percent": {"450 nm": 49, "550 nm": 57, "633 nm": 55, "650 nm": 54}, "permittivity_at_633_nm": {"ε1": -2.2, "ε2": 18}, "dip_in_reflectance": {"wavelength_nm": 460, "reflectance_percent": 49}, "interband_ε2": {"0.5 eV": 14, "0.75 eV": 12, "1 eV": 7.1, "1.25 eV": 5.5, "1.5 eV": 10, "2 eV": 18, "3 eV": 17, "5 eV": 4.6}, "plasmonic_quality_−ε1/ε2_at_633_nm": 0.12, "colour_CIELAB": {"L*": 79, "a*": -3, "b*": 5, "C*": 6}, "sunlight_absorbed_by_an_opaque_piece_percent": 32, "daylight_through_a_10_nm_film_percent": 25, "absorption_of_a_small_sphere_in_water_um2_per_um3": {"400 to 700 nm": 16, "700 to 1350 nm": 5.8}, "mean_interband_ε2_from_800_to_2500_nm": 9.1}, "ground_state": {"method": "r²SCAN", "program": "dft", "energy_above_hull_meV_per_atom": 29, "magnetic_order": "ferromagnetic"}, "notes_on_the_results": {"notes": ["The DFT code found the electrons' ground state again for the spectrum, with its own PAW datasets, at the structure that an earlier build had relaxed. The spectrum's ε₁ includes, at each photon energy, the part from the empty bands above those that are summed, and from the atoms' cores where their datasets allow that.", "The mean ε₁ first rises through zero at 2.77 eV, but with an ε₂ of 15 that is too damped to count as a plasmon. The lowest zero that is sharp, or has little loss, is the plasmon at 15.49 eV.", "Up to 8 eV, the mean ε₂ of the transitions between bands has local peaks of 18 at 2.1 eV and 8.2 at 7.3 eV. It is already over 1 at 0.3 eV, the lowest energy that is looked at, so no onset is given. A clear window, in which it stays under 1 just above the plasmon, is looked for only where the plasmon lies under 5 eV.", "The absorption of a small sphere of it in water has no strong, clear peak between 0.5 and 5 eV, but rises to 107 μm² per μm³ by 5 eV. The sphere's plasmon needs ε₁ near −3.5 and a small ε₂."]}, "run_times": {"this_property": ["r²SCAN single point with independent-particle optics (4 atoms, 17×17×17 k-mesh, 36 empty bands, k·p interpolation between the k-points, spin-polarised): 27 s on 16 vCPUs (Intel Xeon)."]}}